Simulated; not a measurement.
{"formula": "Li3Ba2NbN4", "space_group": "C2/c", "property": "infrared spectrum", "method": {"name": "r²SCAN, from the harmonic vibrations at Γ and the Born charges", "program": "dft", "known_error": "In our tests of r²SCAN on 200 measured infrared and Raman lines of 41 crystals, half of the frequencies were within 1.6% and nine in ten within 7%, soft ones worst, but no intensity was compared with a measurement."}, "notes": ["By symmetry, the optical modes are 14Ag + 16Bg, seen in Raman spectra alone; and 13Au + 14Bu, seen in infrared spectra alone.", "Only a few kinds of bond are examined in naming a mode's motion, so it may also stretch others.", "The lines are at their harmonic, transverse frequencies. Stability away from Γ wasn't calculated. Intensities are areas, averaged over directions and for a mole of the formula as it's written. A relative one has the largest as 100, and is null where symmetry forbids the line. Brackets give the direction of the field that is absorbed. Only the main shares of the kinetic energy are given.", "The remaining notes are on the crystal's structure and ground state.", "The gap in r²SCAN is typically 20 to 30% too narrow, by our tests."], "caution": "Some of these results are doubtful; see the notes after them.", "values": {"infrared_active_lines": 27, "strongest_line_cm-1": 639, "its_intensity_km_per_mol": 2057, "total_intensity_km_per_mol": 9311, "highest_polar_longitudinal_frequency_cm-1": 816, "lines": [{"frequency_cm-1": 48, "symmetry": "Bu (⊥ b)", "relative_intensity": 1, "raman_active": false, "kinetic_energy": "N 50%, Ba 24%, Li 24%"}, {"frequency_cm-1": 55, "symmetry": "Ag", "relative_intensity": null, "raman_active": true, "kinetic_energy": "Ba 88%"}, {"frequency_cm-1": 58, "symmetry": "Bg", "relative_intensity": null, "raman_active": true, "kinetic_energy": "Ba 56%, N 29%"}, {"frequency_cm-1": 74, "symmetry": "Bg", "relative_intensity": null, "raman_active": true, "kinetic_energy": "Ba 90%"}, {"frequency_cm-1": 79, "symmetry": "Ag", "relative_intensity": null, "raman_active": true, "kinetic_energy": "Ba 84%"}, {"frequency_cm-1": 84, "symmetry": "Au (∥ b)", "relative_intensity": 0, "raman_active": false, "kinetic_energy": "Ba 98%"}, {"frequency_cm-1": 87, "symmetry": "Bu (⊥ b)", "relative_intensity": 1, "raman_active": false, "kinetic_energy": "Ba 76%"}, {"frequency_cm-1": 94, "symmetry": "Bg", "relative_intensity": null, "raman_active": true, "kinetic_energy": "Ba 85%"}, {"frequency_cm-1": 100, "symmetry": "Au (∥ b)", "relative_intensity": 6, "raman_active": false, "kinetic_energy": "Ba 70%, Nb 18%"}, {"frequency_cm-1": 101, "symmetry": "Bg", "relative_intensity": null, "raman_active": true, "kinetic_energy": "Ba 40%, N 33%, Nb 16%"}, {"frequency_cm-1": 108, "symmetry": "Ag", "relative_intensity": null, "raman_active": true, "kinetic_energy": "Ba 99%"}, {"frequency_cm-1": 124, "symmetry": "Au (∥ b)", "relative_intensity": 8, "raman_active": false, "kinetic_energy": "Ba 63%, Nb 21%"}, {"frequency_cm-1": 129, "symmetry": "Bu (⊥ b)", "relative_intensity": 15, "raman_active": false, "kinetic_energy": "Ba 34%, N 28%, Nb 21%"}, {"frequency_cm-1": 131, "symmetry": "Ag", "relative_intensity": null, "raman_active": true, "kinetic_energy": "Nb 59%, N 27%", "motion": "shifts NbN₄ groups"}, {"frequency_cm-1": 134, "symmetry": "Bu (⊥ b)", "relative_intensity": 18, "raman_active": false, "kinetic_energy": "Ba 34%, N 34%, Nb 26%"}, {"frequency_cm-1": 152, "symmetry": "Bg", "relative_intensity": null, "raman_active": true, "kinetic_energy": "Nb 42%, N 38%", "motion": "shifts NbN₄ groups"}, {"frequency_cm-1": 165, "symmetry": "Au (∥ b)", "relative_intensity": 0, "raman_active": false, "kinetic_energy": "N 75%, Li 20%", "motion": "turns NbN₄ groups"}, {"frequency_cm-1": 167, "symmetry": "Ag", "relative_intensity": null, "raman_active": true, "kinetic_energy": "N 75%", "motion": "turns NbN₄ groups"}, {"frequency_cm-1": 193, "symmetry": "Bg", "relative_intensity": null, "raman_active": true, "kinetic_energy": "Nb 47%, N 36%", "motion": "shifts NbN₄ groups"}, {"frequency_cm-1": 211, "symmetry": "Bg", "relative_intensity": null, "raman_active": true, "kinetic_energy": "N 76%", "motion": "turns NbN₄ groups"}, {"frequency_cm-1": 232, "symmetry": "Bu (⊥ b)", "relative_intensity": 3, "raman_active": false, "kinetic_energy": "Li 55%, N 25%, Nb 18%"}, {"frequency_cm-1": 246, "symmetry": "Bu (⊥ b)", "relative_intensity": 1, "raman_active": false, "kinetic_energy": "N 84%", "motion": "turns NbN₄ groups"}, {"frequency_cm-1": 249, "symmetry": "Au (∥ b)", "relative_intensity": 16, "raman_active": false, "kinetic_energy": "N 67%, Li 29%", "motion": "bends NbN₄ groups"}, {"frequency_cm-1": 251, "symmetry": "Bg", "relative_intensity": null, "raman_active": true, "kinetic_energy": "Li 61%, N 33%"}, {"frequency_cm-1": 263, "symmetry": "Ag", "relative_intensity": null, "raman_active": true, "kinetic_energy": "N 69%, Li 25%", "motion": "bends NbN₄ groups"}, {"frequency_cm-1": 293, "symmetry": "Bg", "relative_intensity": null, "raman_active": true, "kinetic_energy": "Li 48%, N 28%, Nb 23%"}, {"frequency_cm-1": 294, "symmetry": "Bu (⊥ b)", "relative_intensity": 3, "raman_active": false, "kinetic_energy": "N 48%, Nb 30%, Li 22%", "motion": "bends NbN₄ groups"}, {"frequency_cm-1": 311, "symmetry": "Au (∥ b)", "relative_intensity": 3, "raman_active": false, "kinetic_energy": "N 55%, Li 44%"}, {"frequency_cm-1": 313, "symmetry": "Ag", "relative_intensity": null, "raman_active": true, "kinetic_energy": "Li 63%, N 33%"}, {"frequency_cm-1": 315, "symmetry": "Bu (⊥ b)", "relative_intensity": 18, "raman_active": false, "kinetic_energy": "N 69%, Nb 19%", "motion": "bends NbN₄ groups"}, {"frequency_cm-1": 338, "symmetry": "Au (∥ b)", "relative_intensity": 25, "raman_active": false, "kinetic_energy": "N 56%, Li 42%"}, {"frequency_cm-1": 347, "symmetry": "Ag", "relative_intensity": null, "raman_active": true, "kinetic_energy": "N 96%", "motion": "bends NbN₄ groups"}, {"frequency_cm-1": 354, "symmetry": "Bg", "relative_intensity": null, "raman_active": true, "kinetic_energy": "N 61%, Li 25%", "motion": "bends NbN₄ groups"}, {"frequency_cm-1": 358, "symmetry": "Ag", "relative_intensity": null, "raman_active": true, "kinetic_energy": "N 74%, Li 25%", "motion": "bends NbN₄ groups"}, {"frequency_cm-1": 376, "symmetry": "Bg", "relative_intensity": null, "raman_active": true, "kinetic_energy": "N 56%, Li 35%", "motion": "bends NbN₄ groups"}, {"frequency_cm-1": 389, "symmetry": "Bu (⊥ b)", "relative_intensity": 4, "raman_active": false, "kinetic_energy": "Li 89%"}, {"frequency_cm-1": 402, "symmetry": "Bu (⊥ b)", "relative_intensity": 8, "raman_active": false, "kinetic_energy": "Li 91%"}, {"frequency_cm-1": 405, "symmetry": "Au (∥ b)", "relative_intensity": 4, "raman_active": false, "kinetic_energy": "N 54%, Li 45%"}, {"frequency_cm-1": 411, "symmetry": "Bg", "relative_intensity": null, "raman_active": true, "kinetic_energy": "Li 74%, N 24%"}, {"frequency_cm-1": 439, "symmetry": "Bu (⊥ b)", "relative_intensity": 34, "raman_active": false, "kinetic_energy": "Li 58%, N 40%"}, {"frequency_cm-1": 445, "symmetry": "Au (∥ b)", "relative_intensity": 0, "raman_active": false, "kinetic_energy": "Li 71%, N 23%"}, {"frequency_cm-1": 450, "symmetry": "Ag", "relative_intensity": null, "raman_active": true, "kinetic_energy": "Li 69%, N 17%"}, {"frequency_cm-1": 459, "symmetry": "Au (∥ b)", "relative_intensity": 5, "raman_active": false, "kinetic_energy": "Li 53%, N 45%"}, {"frequency_cm-1": 492, "symmetry": "Bg", "relative_intensity": null, "raman_active": true, "kinetic_energy": "Li 92%"}, {"frequency_cm-1": 493, "symmetry": "Ag", "relative_intensity": null, "raman_active": true, "kinetic_energy": "Li 91%"}, {"frequency_cm-1": 501, "symmetry": "Bu (⊥ b)", "relative_intensity": 2, "raman_active": false, "kinetic_energy": "Li 89%"}, {"frequency_cm-1": 507, "symmetry": "Au (∥ b)", "relative_intensity": 3, "raman_active": false, "kinetic_energy": "Li 77%"}, {"frequency_cm-1": 533, "symmetry": "Bg", "relative_intensity": null, "raman_active": true, "kinetic_energy": "Li 98%"}, {"frequency_cm-1": 535, "symmetry": "Ag", "relative_intensity": null, "raman_active": true, "kinetic_energy": "Li 97%"}, {"frequency_cm-1": 636, "symmetry": "Bu (⊥ b)", "relative_intensity": 86, "raman_active": false, "kinetic_energy": "N 81%, Nb 17%", "motion": "stretches Nb–N antisymmetrically"}, {"frequency_cm-1": 639, "symmetry": "Au (∥ b)", "relative_intensity": 100, "raman_active": false, "kinetic_energy": "N 82%", "motion": "stretches Nb–N antisymmetrically"}, {"frequency_cm-1": 653, "symmetry": "Ag", "relative_intensity": null, "raman_active": true, "kinetic_energy": "N 85%", "motion": "stretches Nb–N antisymmetrically"}, {"frequency_cm-1": 655, "symmetry": "Bg", "relative_intensity": null, "raman_active": true, "kinetic_energy": "N 81%, Nb 16%", "motion": "stretches Nb–N antisymmetrically"}, {"frequency_cm-1": 667, "symmetry": "Bu (⊥ b)", "relative_intensity": 84, "raman_active": false, "kinetic_energy": "N 81%", "motion": "stretches Nb–N antisymmetrically"}, {"frequency_cm-1": 756, "symmetry": "Bg", "relative_intensity": null, "raman_active": true, "kinetic_energy": "N 87%", "motion": "stretches Nb–N antisymmetrically"}, {"frequency_cm-1": 811, "symmetry": "Au (∥ b)", "relative_intensity": 3, "raman_active": false, "kinetic_energy": "N 95%", "motion": "stretches Nb–N symmetrically"}, {"frequency_cm-1": 811, "symmetry": "Ag", "relative_intensity": null, "raman_active": true, "kinetic_energy": "N 99%", "motion": "stretches Nb–N symmetrically"}]}, "structure": {"cell": {"a": 11.245, "b": 5.653, "c": 11.049, "beta": 118.75}, "sites": [["Li", "4e", 0, 0.1145, 0.25], ["Li", "8f", 0.1777, 0.2077, 0.544], ["Ba", "8f", 0.1518, 0.2821, 0.1113], ["Nb", "4e", 0, 0.6357, 0.25], ["N", "8f", 0.0777, 0.1611, 0.6624], ["N", "8f", 0.1376, 0.4282, 0.3873]], "relaxed_in": "r²SCAN", "starting_structure": "a calculated one from the Materials Project"}, "ground_state": {"method": "r²SCAN", "program": "dft", "energy_above_hull_meV_per_atom": 4, "magnetic_order": "none"}, "notes_on_the_results": {"notes": ["The second strongest line, at 636 cm⁻¹, is 86% as strong as the strongest, so a small error could make them change places.", "The Born charges, as means over directions and each element's atoms, are 1.04 for Li, 2.57 for Ba, 2.81 for Nb and −2.77 for N. A line's dipole needn't follow from the mean Born charges, since their principal values run from 0.42 to 1.44 for Li and from −4.43 to −1.83 for N."]}, "run_times": {"this_property": ["r²SCAN DFPT Γ-point phonons, permittivity and Born charges with their ground state (20 atoms, 64 k-points, further k-points of its own for the field's response): 54 s on 16 vCPUs (AMD EPYC)."]}}